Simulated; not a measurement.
{"property": "binding of a point defect to a dislocation", "host": "Ge", "host_structure": "diamond-cubic", "dislocation": "30° Shockley partial", "burgers_vector": "1/6⟨112⟩, 2.32 Å long", "line": "⟨110⟩", "glide_plane": "{111}", "form": "glide set, with its core atoms paired along the line", "defect": "Cu in place of Ge", "series": ["Substitutes for Ge, and its vacancy, at the 30° Shockley partial in Ge, by defect", "Cu in place of Ge at the dislocations of Ge, by dislocation", "Substitutional Cu at the 30° Shockley partial in diamond-cubic elements, by host"], "definition": "The defect's energy in the perfect crystal less that at its best place found at the core, each over the same cell without it, so that a positive value means attraction. The defect is defined by the atoms added and removed, and may take any shape. The main value has the Fermi level at the middle of each method's own gap, and on each side the charge that HSE06 makes stable there, among those found. The cores' own bands keep their filling.", "cell": "A periodic cell of 576 atoms, 16.1 Å long along the line, has two straight dislocations of opposite sign, joined by a ribbon of intrinsic stacking fault. Each lies 19 Å from the nearest other, and the cell was strained to cancel its mean stress, except along the line. One dislocation takes the defect.", "method": "Plane-wave PAW DFT in our DFT code, at 0 K, with no vibrations or spin–orbit coupling. Every run has a cutoff of 330 eV (the middle of its fade, and below the program's default for many elements), with our DFT code's larger frozen core for Ge, and Gaussian smearing of 0.01 eV. r²SCAN relaxed the structures, at its own lattice. The values in HSE06 and a dielectric-dependent r²SCAN hybrid (5.6% exact exchange, which is 1/ε∞ in r²SCAN) are single points on those. Each supercell's energy follows our DFT code's search for lower electronic states, magnetic ones included. The reference is a perfect supercell of 576 atoms with the same length along the line. Forces are under 0.02 eV/Å, at the k-point (¼, ¼, ¼). Charged cells have Kumagai and Oba's correction, with r²SCAN's static permittivity (a mean of 17.7), and the two cells are aligned by the potential at the atoms farthest from the cores. A charge counts only where our own test finds its carriers bound to the defect, and not spread through the cell or along a core. A carrier that only a hybrid's own relaxation would trap is missed.", "search": "At the core the learned potential PET-MAD made 79 relaxations, from unlike sites and from random leaps. At each charge of the main search another learned potential relaxed 59 starts. DFT relaxed 24 structures: the lowest of those and some sites picked for their strain or bonding, and at other charges its own lowest and some with a bond opened, and some for their likeness to the crystal's best. The perfect crystal was searched likewise, with 8 in DFT.", "known_errors": "This kind of calculation missed its small check against measurements. In Si, r²SCAN binds neutral O 44% and neutral B 90% more strongly than measured, and neutral Au 53% more weakly, though measurements average over sites. A weaker check of sites, mostly against images of nitride alloys, passed with 9 of 10: in eight cases in GaN, AlN and diamond (four from one experiment) r²SCAN puts the solute on the observed side of the core, as its size alone would, and in GaN it picks the dislocation that gathers more Al, but not the one that gathers more Mg. Binding energies in other hosts, and the charge levels, are unchecked. In 15 repeats, a cell with 1.8 times the atoms changed r²SCAN's binding by 0.025 eV (3%) on average, and by up to 0.08 eV (20%) for a charged dopant in GaAs. In 5, a longer line changed it by 0.016 eV (1%) on average. In 29 random cases, two searches from different seeds, one twice as wide and neither with exchanges of atoms, gave main values within 0.05 eV in 25. For a vacancy and an interstitial in SiC they differed by 0.6 and 0.7 eV (19 and 66%). In 6 cases the energy at some charge differed by over 0.1 eV, so the other charges and the levels are less sure. On 67 bindings in 14 semiconductors, r²SCAN in VASP differed by 0.024 eV (2%) on average, and at most by 0.18 eV (43%), for Cu in InP. That leaves out five in which VASP ended in another spin state, and those in which it gave no value. In 58 tests of r²SCAN, PBEsol and RPBE on small cells, these settings gave forces within 0.5% of those at 600 eV with the default cores.", "doubts": ["Some of these results are doubtful; see the notes after them."], "charge": {"at_the_core": -1, "in_the_perfect_crystal": -2}, "binding_energy_eV": {"r²SCAN": 1.07, "HSE06": 1.18, "dielectric-dependent r²SCAN hybrid": 1.1}, "agreement": "All find attraction. They span 0.11 eV, or 10% of their mean size.", "second_code": {"about": "r²SCAN single points on the same structures and k-points, in VASP at 520 eV with its own PAW files and from the same starting moments, with the charge −2 on both sides.", "binding_eV": {"VASP": 0.63, "our DFT code": 0.62}}, "by_charge": {"+3": {"r²SCAN at the core": "not calculated", "r²SCAN in the perfect crystal": "leaves holes in a band"}, "+1": {"r²SCAN at the core": "leaves holes in a band", "r²SCAN in the perfect crystal": "4 Ge at 2.31–2.34 Å, 0.0 μB"}, "0": {"r²SCAN at the core": "leaves holes in a band", "r²SCAN in the perfect crystal": "4 Ge at 2.31–2.34 Å, 1.0 μB"}, "−1": {"r²SCAN at the core": "4 Ge at 2.36–2.38 Å, 0.0 μB", "r²SCAN in the perfect crystal": "4 Ge at 2.32 Å, 0.0 μB", "binding_eV": {"r²SCAN": 0.99, "HSE06": 1.21}}, "−2": {"r²SCAN at the core": "4 Ge at 2.34–2.37 Å, 1.0 μB, and metastable, as freeing carriers to a band gains 0.28 eV", "r²SCAN in the perfect crystal": "4 Ge at 2.30–2.31 Å, 1.0 μB"}, "−3": {"r²SCAN at the core": "4 Ge at 2.33–2.36 Å, 0.0 μB, but not stable while the clean core is neutral, so the core itself may hold these carriers", "r²SCAN in the perfect crystal": "4 Ge at 2.28–2.29 Å, 0.0 μB, and metastable, as freeing carriers to a band gains 0.05 eV"}}, "charge_levels": {"about": "Transitions between the charges that count, in eV above the perfect crystal's valence edge, so with no shallow, hydrogen-like ones. HSE06 has only the charges that r²SCAN makes stable, or nearly so, in or near its gap, at the core or in the crystal. The core's are given only within the window in which the clean core stays neutral, as judged by the clean array's bands and by opening a bond to trap two carriers.", "r²SCAN": {"crystal's_gap": 0.34, "in_the_perfect_crystal": {"0/−1": 0.06, "−1/−2": 0.25}, "window": [0.09, 0.23], "at_the_core": "none found", "binding_eV_with_the_Fermi_level_at_the_window's_ends": [0.99, 0.99]}, "HSE06": {"crystal's_gap": 0.77, "in_the_perfect_crystal": {"+1/0": 0.02, "0/−1": 0.1, "−1/−2": 0.36, "−2/−3": 0.55}, "window": [0.11, 0.61], "at_the_core": "none found", "binding_eV_with_the_Fermi_level_at_the_window's_ends": [1.21, 0.9]}}, "by_place": {"about": "r²SCAN's binding at each unlike place that it relaxed, with the charge −1 there and in the perfect crystal.", "columns": ["x from the core's middle (Å)", "y", "the clean site's volume (% over the crystal's)", "nearest atoms", "binding (eV)"], "rows": [[2.1, -0.1, 8.5, "4 Ge at 2.36–2.38 Å", 0.99], [-1.9, 0.0, 8.5, "4 Ge at 2.35–2.38 Å", 0.82], [1.9, -2.5, 5.8, "4 Ge at 2.35–2.39 Å", 0.75], [0.0, 1.0, 1.7, "4 Ge at 2.34–2.42 Å", 0.43], [-3.3, 3.2, -0.9, "4 Ge at 2.32–2.33 Å", 0.41], [-1.1, 4.1, -4.8, "4 Ge at 2.30–2.33 Å", 0.09], [11.1, -9.2, 0.1, "4 Ge at 2.30–2.32 Å", 0.07, "between the dislocations"]]}, "structures_in_r²SCAN": {"about": "Of the main states. Atoms are given in Å from the guest, with z along the line, and at the core y normal to {111}. The crystal's nearest neighbours are 2.46 Å apart. A Löwdin charge depends on its basis, and suits only a comparison of the two places.", "clean_core": {"period_ang": 8.03, "in_8.03_ang_of_line": {"rings_of_3_4_5_or_7_atoms": {"5": 3}, "atoms_without_their_four_usual_neighbours": {}}, "shortest_and_longest_bonds_ang": {"Ge–Ge": [2.41, 2.57]}, "least_and_greatest_bond_angle_deg": [90, 126]}, "at_the_core": {"ang_from_the_core's_middle": 2.1, "side": "level with its middle", "clean_site's_Voronoi_volume_percent_over_the_crystal's": 8.5, "clean_site's_neighbours": {"Ge": 4}, "electron's_potential_energy_at_the_clean_site_over_the_far_atoms'_eV": -0.02, "nearest_atoms": "4 Ge at 2.36–2.38 Å", "ang_off_its_site": 0.05, "host_atoms_that_moved_over_0.3_bonds": 0, "Lowdin_charge_e": 0.78, "moment_added_to_the_cell_muB": 0.0, "charge_correction_eV": 0.04, "atoms": ["Cu 0.00 0.00 0.00", "Ge 1.21 0.69 -1.91", "Ge -0.35 -2.24 -0.67", "Ge -1.90 0.87 1.13", "Ge 1.23 0.92 1.81", "Ge 0.89 -3.18 1.35", "Ge -1.97 3.25 0.37", "Ge 0.18 0.01 3.86", "Ge 3.50 0.00 1.73", "Ge 1.39 3.20 -1.91", "Ge 0.23 -0.04 -4.10", "Ge 0.30 4.14 0.12", "Ge 3.51 -0.02 -2.24", "Ge -4.12 0.00 0.67", "Ge -0.20 -2.42 3.43", "Ge 1.44 3.34 2.11", "Ge 0.90 -3.29 -2.52", "Ge -2.63 -3.23 -0.96", "Ge -1.98 1.03 3.65", "Ge 3.28 -2.46 1.52"]}, "in_the_perfect_crystal": {"nearest_atoms": "4 Ge at 2.30–2.31 Å", "ang_off_its_site": 0.01, "host_atoms_that_moved_over_0.3_bonds": 0, "Lowdin_charge_e": 0.8, "moment_added_to_the_cell_muB": 1.0, "guest's_Hirshfeld_moment_muB": 0.14, "charge_correction_eV": 0.17, "atoms": ["Cu 0.00 0.00 0.00", "Ge -2.15 -0.82 0.03", "Ge 1.07 -0.73 -1.90", "Ge 0.08 2.31 0.03", "Ge 1.06 -0.72 1.92", "Ge -1.10 3.24 -1.94", "Ge -3.43 -0.04 -1.94", "Ge 1.15 -3.19 2.01", "Ge 1.16 -3.20 -2.02", "Ge -1.10 3.26 1.97", "Ge -3.45 -0.04 1.97", "Ge 3.42 -0.01 2.02", "Ge 3.43 -0.02 -2.02", "Ge 0.05 -0.02 -4.00", "Ge -2.35 -3.26 0.01", "Ge 0.03 -0.01 4.02", "Ge 2.31 3.30 0.01"]}}, "notes_on_the_results": {"doubts": ["Our DFT code warned of gap_may_close in HSE06 and the dielectric-dependent r²SCAN hybrid."]}, "run_times": ["r²SCAN relaxation of the host alone in the dipole's cell, with a search for lower electronic states, in our DFT code (576 atoms): 397 s on 32 vCPUs (AMD EPYC).", "a search of a defect's sites and shapes, with the learned potential PET-MAD, 2 runs (576 atoms): 148 to 182 s each on 16 vCPUs (Intel Xeon).", "r²SCAN relaxation of the defect in the dipole's cell, with a search for lower electronic states, in our DFT code, 14 runs (576 atoms): 622 to 3,437 s each on 32 vCPUs (AMD EPYC, Intel Xeon).", "relaxations with a learned potential, and not DFT, 11 runs (576 atoms): 3 to 13 s each on one shared H100.", "HSE06 single point of the defect in the dipole's cell, with a search for lower electronic states, in our DFT code, 3 runs (576 atoms): 62 to 68 s each on one H100.", "HSE06 single point of the host alone in the dipole's cell, with a search for lower electronic states, in our DFT code (576 atoms): 48 s on one H200.", "r²SCAN relaxation of carriers that the clean core traps, in the dipole's cell, with a search for lower electronic states, in our DFT code, 2 runs (576 atoms): 408 to 462 s each on 32 vCPUs (AMD EPYC).", "dielectric-dependent r²SCAN hybrid single point of the defect in the dipole's cell, with a search for lower electronic states, in our DFT code (576 atoms): 77 s on one H100.", "dielectric-dependent r²SCAN hybrid single point of the host alone in the dipole's cell, with a search for lower electronic states, in our DFT code (576 atoms): 66 s on one H200.", "r²SCAN relaxation of the host alone in the perfect supercell, with a search for lower electronic states, in our DFT code (576 atoms): 359 s on 32 vCPUs (AMD EPYC).", "r²SCAN relaxation of the defect in the perfect supercell, with a search for lower electronic states, in our DFT code, 7 runs (576 atoms): 790 to 1,765 s each on 32 vCPUs (AMD EPYC).", "r²SCAN relaxation of the defect in the perfect supercell, with a search for lower electronic states, in our DFT code (576 atoms): 55 s on one H100.", "HSE06 single point of the defect in the perfect supercell, with a search for lower electronic states, in our DFT code, 5 runs (576 atoms): 63 to 151 s each on one H100.", "HSE06 single point of the host alone in the perfect supercell, with a search for lower electronic states, in our DFT code (576 atoms): 46 s on one H200.", "dielectric-dependent r²SCAN hybrid single point of the defect in the perfect supercell, with a search for lower electronic states, in our DFT code (576 atoms): 84 s on one H100.", "dielectric-dependent r²SCAN hybrid single point of the host alone in the perfect supercell, with a search for lower electronic states, in our DFT code (576 atoms): 62 s on one H200.", "r²SCAN relaxation of the defect in the dipole's cell, with a search for lower electronic states, in our DFT code, 10 runs (576 atoms): 47 to 73 s each on one H100."]}